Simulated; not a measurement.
{"formula": "Zr3C2", "space_group": "R-3m", "property": "electric field gradients and quadrupole couplings", "method": {"name": "r²SCAN", "program": "dft", "known_error": "These runs use the DFT code's usual PAW data, as the ground state did."}, "notes": ["The gradients are for atoms at rest. Vzz is the tensor's principal value of largest size. A coupling is the size of eQVzz/h, for the isotope's tabulated quadrupole moment Q (Stone, IAEA, INDC(NDS)-0833, 2021). A site's number counts its element's sites in the structure's order.", "The gradients are those of the magnetic state, whose order, uneven filling of the orbitals or slight distortion can give a site a gradient or an asymmetry that the structure's symmetry forbids. Where it makes a site's atoms differ, the largest is given. An NQR line leaves out the hyperfine field of that order, which would split it."], "caution": "Some of these results are doubtful; see the notes after them.", "structure": {"cell": {"a": 3.337, "c": 24.456}, "sites": [["Zr", "3a", 0, 0, 0], ["Zr", "6c", 0, 0, 0.2271], ["C", "6c", 0, 0, 0.391]], "relaxed_in": "r²SCAN", "starting_structure": "a calculated one, made by putting other elements into a structure from the Materials Project or the Crystallography Open Database and relaxing it with the learned potential PET-OMat"}, "values": {"sites": {"Zr1": {"Vzz_1e21_V_per_m2": -0.01}, "Zr2": {"Vzz_1e21_V_per_m2": 2.25, "asymmetry": 0.0, "Vzz_axis": "along c", "isotope": "91Zr", "quadrupole_coupling_size_MHz": 9.57, "highest_NQR_line_MHz": 2.87}, "C": {"Vzz_1e21_V_per_m2": 0.38, "asymmetry": 0.0}}}, "ground_state": {"method": "r²SCAN", "program": "dft", "energy_above_hull_meV_per_atom": 33, "magnetic_order": "antiferromagnetic"}, "notes_on_the_results": {"notes": ["At C, a coarser mesh of k-points may change the gradient by up to a quarter, or by 0.04 × 10²¹ V/m² where it is small.", "At Zr1 the asymmetry comes out as 0.00, with Vzz along c, and 91Zr's coupling and highest NQR line as 0.022 and 0.007 MHz. Only Vzz is given as a value, and it shows only that the gradient is near zero, since in a metal so small a one may be mostly the k-mesh's noise.", "The remaining notes are on the crystal's structure and ground state.", "The crystal lies 33 meV per atom above another structure of this formula, one from OQMD in space group Fddd.", "Only some starts reach its moments, and DFT often gives such a metal moments that the real one lacks, so this one's may not be real."]}, "run_times": {"this_property": ["r²SCAN single point with electric field gradients (5 atoms, 5,776 k-points, spin-polarised): 3.6 min on 4 vCPUs (Intel Xeon).", "r²SCAN single point with electric field gradients on a coarser k-mesh as a check (5 atoms, 2,700 k-points, spin-polarised): 85 s on 4 vCPUs (Intel Xeon).", "Together these used 20 vCPU-minutes."]}}